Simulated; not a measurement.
{"material": "amorphous SiO₂/largely crystalline HfO₂ with an oxide layer of 50% Pm and 50% Sm, at 10.9×10¹⁴ cations/cm²", "family": "thinner and thicker dipole layers between amorphous silica and largely crystalline hafnia", "design": {"dopant": "Pm", "codopant": "Sm", "share": 50, "cations": 12}, "added_cations_1e14_per_cm2": {"Pm": 5.44, "Sm": 5.44}, "method": "Learned potentials made this structure. NEP89 quenched the two films, and PET-MAD relaxed them, and then, with every mass set to 25 u, melted the middle of the stack at 5000 K, held it at 3200 K for 4.5 ps, cooled it to 1400 K in 9 ps and then to 100 K, and relaxed it. r²SCAN in our DFT code at 500 eV (PAW, Γ point, dipole correction) then relaxed it for up to 12 steps, towards 0.12 eV/Å. Atoms tagged 0 stayed where the potentials put them, and those tagged 2 moved as one body. The undoped stacks' and crystalline oxides' values were calculated beforehand in our DFT code, with the same PAW files. A threshold shift is the vacuum step of a blank, which is the same stack with a layer of HfO₂, less this stack's. The learned potential is poor for open 4f shells, so it melted La in place of Pm, and only the DFT relaxation tells the two apart. There Pm is trivalent, with its 4f electrons held in the core, so their levels are left out of the gap. The learned potential is poor for open 4f shells, so it melted Y in place of Sm, and only the DFT relaxation tells the two apart. There Sm is trivalent, with its 4f electrons held in the core, so their levels are left out of the gap. The blank's layer has as many cations as this one. What HSE06 adds to the blank is taken from a blank with eight. No cell was tested for whether bonds still join the silica to the hafnia.", "check_against_measurements": "At this dose the method failed its check. With La, Al and Y, mean shifts from the blank were 0.37 V off, where predicting no shift gives 0.29, though the three came out in the measured order. From the stack with no layer, which wasn't the check's zero, they were 0.20 V off. The measured values were interpolated or scaled from other doses, and the other elements and quantities are unchecked at this one. No measured shift was compared for Pm. No measured shift was compared for Sm.", "limits": "There is no silicon channel, gate metal or fixed charge, and the layer was put at the interface by hand. The potentials have no explicit long-range electrostatics. PET-MAD's energies favour large dipoles more than r²SCAN's do, so it probably exaggerates differences between layers. The slab's free faces can set its gap. The melt's height is fixed by an assumed volume for each oxide, which the added thickness mostly repeats.", "note": "This is one small glass. Its step scatters from glass to glass by 0.6 to 1.2 V, depending on the layer, so only the mean of many is a prediction. A state's shares are as our DFT code divides it among the atoms, and another division would give other shares.", "caution": "Some of these results are doubtful; see the notes after them.", "zero_of_the_shifts": "The blank only adds HfO₂ to HfO₂, which should shift nothing, yet its vacuum step lies 0.41 ± 0.05 V from that of the stack with no layer, for an unknown cause. So the zero of these shifts is unsure by about that much, and those from the blank were mostly more negative than the measured ones.", "threshold_shift_of_all_cells_V": {"mean": -0.766, "standard_error": 0.071, "cells": 128, "mean_from_the_stack_with_no_layer": -0.356}, "r2SCAN": {"vacuum_step_hafnia_less_silica_eV": -1.688, "slab_gap_eV": 3.566, "highest_filled_state_shares": {"Si": 0.01, "O": 0.94, "Hf": 0.0, "Sm": 0.04, "Pm": 0.01}, "lowest_empty_state_shares": {"Si": 0.0, "O": 0.41, "Hf": 0.44, "Sm": 0.07, "Pm": 0.09}, "threshold_shift_V": -0.457, "largest_force_left_eV_per_angstrom": 0.108, "dopants": {"Pm": {"effective_coordination_number": 4.99, "oxygen_bond_angstrom": 2.332, "share_of_its_oxygens_on_Si": 0.52, "share_of_its_oxygens_on_Hf": 0.35}, "Sm": {"effective_coordination_number": 6.04, "oxygen_bond_angstrom": 2.393, "share_of_its_oxygens_on_Si": 0.33, "share_of_its_oxygens_on_Hf": 0.59}}, "Si_O_Si_bridges": 40, "oxygens_on_one_Si": 16, "O_O_bonds": 0}, "structure_from_the_learned_potentials": {"cell_angstrom": [10.5, 10.5, 31.0], "elements": "Si O O Si O O Si O O O O O O O O O O O Si Si O Si O O O O Si Si O O Si O O Si Si O Si O Si Si O O O O Si Si O O O O O O O Si Si O O O Si Si Si O O Si O O O Si O O O Si O Hf Hf O Hf O O O Hf O O Hf O O O O O O Hf Hf Hf O O O O Hf O Hf Hf O O Hf Hf O O Hf O Hf Hf O Hf O Hf O Hf O O O O O Hf O O Hf O O O Hf O O O O O O O O O O O Hf O Hf O O Sm Sm O Sm Pm O O O O Pm Pm O O O Sm Sm O O O Pm Sm Pm Pm O O O O O", "tags": "110110010111001001101111011001000100010100000111100100100011011010001010111222122112212221121211222211121221122221121111221122121121211221221112111111111111111111111111111111", "positions_angstrom": [[3.174, 8.101, 10.386], [3.78, 6.725, 9.825], [6.627, 9.704, 5.51], [8.279, 2.709, 14.065], [9.742, 2.725, 14.824], [6.718, 4.893, 7.704], [4.509, 2.993, 8.417], [5.895, 2.886, 9.228], [7.6, 8.615, 7.801], [8.946, 0.607, 12.071], [1.576, 7.563, 13.797], [7.78, 9.565, 10.334], [5.556, 5.339, 5.366], [1.045, 4.351, 6.027], [3.873, 9.54, 9.905], [8.348, 3.036, 8.367], [1.243, 9.675, 5.641], [7.398, 4.632, 10.319], [9.586, 4.539, 11.998], [0.204, 8.68, 6.417], [0.244, 4.981, 13.041], [7.82, 9.929, 11.941], [3.369, 8.12, 11.992], [8.702, 5.978, 11.931], [4.457, 6.346, 7.486], [9.313, 5.935, 15.342], [3.062, 7.184, 13.374], [7.862, 9.688, 6.586], [9.864, 2.401, 6.33], [10.149, 4.21, 10.515], [4.021, 10.445, 8.526], [7.293, 3.114, 5.918], [2.915, 6.08, 5.393], [0.759, 3.1, 10.01], [3.371, 5.82, 8.549], [4.822, 3.277, 6.837], [7.117, 3.914, 8.947], [0.181, 9.681, 10.768], [1.555, 5.878, 6.283], [7.215, 6.006, 11.142], [3.652, 4.265, 8.966], [3.831, 10.454, 5.406], [1.917, 5.953, 7.864], [3.85, 1.557, 8.616], [6.113, 4.17, 6.365], [10.475, 0.615, 11.523], [6.96, 7.136, 10.006], [7.065, 7.461, 15.428], [6.328, 10.394, 12.295], [1.891, 1.73, 6.259], [5.171, 9.845, 7.545], [2.028, 3.279, 10.981], [8.015, 0.734, 7.075], [0.844, 2.901, 6.763], [8.167, 6.633, 16.306], [9.223, 9.119, 5.908], [2.683, 10.059, 7.691], [0.941, 3.118, 8.377], [0.255, 8.588, 9.587], [7.912, 8.275, 9.378], [2.395, 0.167, 6.204], [0.975, 0.838, 12.787], [6.096, 6.007, 12.244], [8.362, 2.306, 6.896], [1.635, 7.873, 9.979], [4.749, 7.971, 5.487], [0.517, 7.113, 6.025], [4.431, 6.442, 5.872], [9.42, 7.675, 9.654], [0.293, 8.938, 8.024], [0.11, 1.647, 10.306], [5.069, 9.499, 5.945], [9.301, 3.28, 17.674], [7.131, 2.366, 21.684], [2.17, 10.335, 18.823], [3.646, 9.189, 23.814], [4.763, 7.441, 24.103], [6.128, 0.438, 25.575], [2.11, 9.81, 16.875], [3.644, 5.694, 23.815], [4.761, 0.44, 24.1], [4.816, 4.014, 21.785], [7.475, 4.421, 21.43], [7.426, 9.183, 25.204], [3.646, 2.192, 23.813], [8.823, 9.231, 20.265], [8.896, 5.687, 23.815], [6.172, 2.184, 23.617], [8.57, 0.434, 25.626], [4.004, 9.314, 19.129], [0.261, 9.112, 20.998], [2.178, 9.188, 25.208], [9.16, 5.698, 21.48], [3.322, 3.941, 25.627], [10.31, 0.349, 21.988], [0.583, 1.039, 19.4], [8.57, 3.932, 25.625], [4.76, 3.942, 24.101], [8.575, 7.435, 25.632], [7.423, 2.183, 25.201], [3.87, 2.923, 20.213], [10.184, 7.433, 21.937], [2.2, 9.722, 20.929], [2.175, 2.19, 25.203], [5.655, 0.308, 18.97], [0.879, 3.94, 25.577], [8.897, 9.183, 23.814], [4.101, 9.228, 21.252], [5.896, 2.1, 20.185], [10.014, 7.435, 24.106], [10.01, 3.935, 24.102], [0.926, 9.178, 23.624], [7.426, 5.684, 25.204], [6.46, 9.25, 17.854], [7.546, 9.213, 21.892], [3.327, 7.442, 25.634], [0.283, 2.146, 21.253], [6.144, 9.37, 20.481], [4.386, 4.301, 15.91], [4.627, 0.404, 22.011], [6.174, 9.181, 23.62], [6.134, 7.435, 25.577], [10.247, 4.191, 16.197], [8.75, 2.333, 20.36], [6.129, 3.938, 25.575], [2.175, 5.69, 25.207], [7.674, 0.58, 22.195], [0.922, 2.184, 23.619], [3.454, 4.2, 18.811], [2.81, 4.848, 17.037], [6.173, 5.685, 23.619], [2.973, 6.833, 16.882], [0.923, 5.684, 23.621], [10.131, 3.979, 21.964], [0.788, 5.544, 17.276], [3.321, 0.441, 25.625], [8.895, 2.182, 23.811], [6.79, 1.491, 17.818], [0.884, 7.434, 25.582], [0.88, 0.44, 25.576], [7.521, 7.099, 21.608], [5.831, 5.774, 21.449], [4.675, 7.409, 21.957], [10.011, 0.434, 24.102], [8.902, 7.67, 17.326], [3.899, 1.855, 13.948], [0.713, 7.76, 17.011], [7.816, 9.686, 15.327], [9.35, 0.288, 16.529], [7.542, 7.685, 19.097], [0.575, 0.414, 15.122], [8.3, 8.796, 13.027], [2.166, 2.577, 21.0], [10.139, 8.777, 15.131], [1.623, 3.534, 15.872], [4.402, 10.228, 13.199], [5.539, 2.142, 15.629], [6.122, 5.944, 19.529], [8.651, 3.334, 12.584], [3.803, 1.294, 18.823], [9.046, 1.207, 18.38], [9.963, 7.254, 13.526], [0.808, 8.728, 19.038], [3.397, 5.607, 13.312], [4.198, 7.876, 14.342], [2.28, 3.485, 13.204], [7.657, 4.251, 18.875], [4.488, 8.51, 16.638], [5.673, 5.638, 14.377], [7.387, 5.5, 17.129], [8.997, 5.816, 19.569], [5.451, 10.237, 15.347], [7.105, 3.704, 14.654], [7.621, 1.26, 14.411]]}, "structure_after_r2SCAN": {"cell_angstrom": [10.5, 10.5, 31.0], "elements": "Si O O Si O O Si O O O O O O O O O O O Si Si O Si O O O O Si Si O O Si O O Si Si O Si O Si Si O O O O Si Si O O O O O O O Si Si O O O Si Si Si O O Si O O O Si O O O Si O Hf Hf O Hf O O O Hf O O Hf O O O O O O Hf Hf Hf O O O O Hf O Hf Hf O O Hf Hf O O Hf O Hf Hf O Hf O Hf O Hf O O O O O Hf O O Hf O O O Hf O O O O O O O O O O O Hf O Hf O O Sm Sm O Sm Pm O O O O Pm Pm O O O Sm Sm O O O Pm Sm Pm Pm O O O O O", "tags": "110110010111001001101111011001000100010100000111100100100011011010001010111222122112212221121211222211121221122221121111221122121121211221221112111111111111111111111111111111", "positions_angstrom": [[3.064, 8.149, 10.391], [3.671, 6.764, 9.844], [6.627, 9.704, 5.51], [8.156, 3.116, 13.892], [9.612, 3.057, 14.662], [6.718, 4.893, 7.704], [4.509, 2.993, 8.417], [5.896, 2.886, 9.229], [7.6, 8.615, 7.801], [8.751, 0.844, 11.868], [1.509, 7.815, 14.071], [7.598, 9.786, 10.123], [5.556, 5.339, 5.366], [1.045, 4.351, 6.027], [3.815, 9.551, 9.899], [8.348, 3.036, 8.367], [1.243, 9.675, 5.641], [7.327, 4.739, 10.266], [9.557, 4.789, 11.841], [0.204, 8.68, 6.417], [0.223, 5.266, 12.856], [7.579, 10.216, 11.701], [3.13, 8.33, 12.002], [8.595, 6.165, 11.816], [4.457, 6.346, 7.486], [9.31, 6.368, 15.165], [2.958, 7.509, 13.461], [7.862, 9.688, 6.586], [9.864, 2.401, 6.33], [10.111, 4.406, 10.364], [4.021, 10.445, 8.526], [7.293, 3.114, 5.918], [2.915, 6.08, 5.393], [0.708, 3.233, 9.986], [3.371, 5.82, 8.549], [4.822, 3.277, 6.837], [7.117, 3.914, 8.947], [0.069, 9.787, 10.763], [1.555, 5.878, 6.283], [7.077, 6.089, 11.113], [3.652, 4.265, 8.966], [3.831, 10.454, 5.406], [1.917, 5.953, 7.864], [3.85, 1.557, 8.616], [6.113, 4.17, 6.365], [10.312, 0.762, 11.446], [6.822, 7.277, 10.034], [7.024, 7.784, 14.948], [6.1, 10.706, 12.06], [1.891, 1.73, 6.259], [5.171, 9.845, 7.545], [1.941, 3.444, 10.98], [8.015, 0.734, 7.075], [0.844, 2.901, 6.763], [8.053, 7.07, 15.97], [9.223, 9.119, 5.908], [2.683, 10.059, 7.691], [0.941, 3.118, 8.377], [0.166, 8.669, 9.593], [7.8, 8.374, 9.384], [2.395, 0.167, 6.204], [0.789, 0.953, 12.72], [5.955, 6.012, 12.204], [8.362, 2.306, 6.896], [1.507, 7.915, 10.038], [4.749, 7.971, 5.487], [0.517, 7.113, 6.025], [4.431, 6.442, 5.872], [9.307, 7.808, 9.725], [0.293, 8.938, 8.024], [0.04, 1.787, 10.255], [5.069, 9.499, 5.945], [9.091, 3.704, 17.403], [6.813, 2.938, 21.386], [1.853, 10.831, 18.498], [3.261, 9.798, 23.458], [4.379, 8.049, 23.747], [5.744, 1.046, 25.219], [1.946, 10.313, 16.518], [3.26, 6.303, 23.458], [4.376, 1.048, 23.744], [4.461, 4.581, 21.49], [7.116, 5.0, 21.162], [7.042, 9.792, 24.847], [3.261, 2.8, 23.456], [8.473, 9.919, 19.854], [8.512, 6.295, 23.458], [5.788, 2.792, 23.26], [8.186, 1.042, 25.269], [3.679, 9.838, 18.788], [-0.077, 9.721, 20.612], [1.794, 9.796, 24.851], [8.789, 6.269, 21.11], [2.937, 4.55, 25.27], [9.956, 0.93, 21.648], [0.285, 1.506, 19.146], [8.186, 4.54, 25.268], [4.376, 4.551, 23.744], [8.191, 8.044, 25.275], [7.039, 2.791, 24.845], [3.55, 3.416, 19.987], [9.751, 8.078, 21.564], [1.874, 10.246, 20.597], [1.791, 2.798, 24.846], [5.291, 0.906, 18.618], [0.495, 4.549, 25.22], [8.513, 9.792, 23.458], [3.776, 9.822, 20.927], [5.61, 2.65, 19.862], [9.63, 8.044, 23.75], [9.626, 4.543, 23.745], [0.542, 9.787, 23.267], [7.042, 6.293, 24.847], [6.121, 9.837, 17.488], [7.234, 9.801, 21.51], [2.943, 8.051, 25.277], [-0.074, 2.743, 20.94], [5.797, 10.034, 20.158], [4.328, 4.571, 15.717], [4.209, 1.055, 21.646], [5.79, 9.79, 23.263], [5.749, 8.044, 25.221], [10.146, 4.573, 15.982], [8.421, 2.903, 20.084], [5.745, 4.547, 25.219], [1.791, 6.299, 24.85], [7.329, 1.148, 21.932], [0.538, 2.792, 23.262], [3.286, 4.7, 18.593], [2.735, 5.249, 16.775], [5.789, 6.294, 23.262], [2.993, 7.205, 16.624], [0.539, 6.292, 23.265], [9.772, 4.58, 21.633], [0.738, 5.893, 17.044], [2.937, 1.05, 25.269], [8.511, 2.791, 23.455], [6.398, 2.113, 17.458], [0.5, 8.043, 25.226], [0.496, 1.048, 25.22], [7.142, 7.686, 21.186], [5.465, 6.34, 21.088], [4.32, 7.992, 21.602], [9.627, 1.043, 23.745], [8.687, 8.201, 16.947], [3.727, 2.205, 13.643], [0.58, 8.133, 16.534], [7.606, 10.065, 14.991], [9.114, 0.714, 16.252], [7.19, 8.149, 18.687], [0.379, 0.91, 14.943], [8.052, 9.052, 12.728], [1.78, 3.216, 20.672], [9.971, 9.312, 14.736], [1.519, 3.893, 15.591], [4.187, 10.582, 12.982], [5.417, 2.536, 15.209], [5.731, 6.426, 19.177], [8.612, 3.591, 12.402], [3.436, 1.82, 18.575], [8.69, 1.493, 18.158], [9.887, 7.701, 13.159], [0.51, 9.26, 18.666], [3.319, 5.944, 13.38], [4.165, 8.281, 14.24], [2.27, 3.913, 13.12], [7.241, 4.588, 18.484], [4.127, 9.145, 16.402], [5.567, 6.03, 14.355], [7.127, 6.063, 16.806], [8.651, 6.279, 19.219], [5.153, 10.702, 15.034], [7.048, 4.169, 14.497], [7.39, 1.714, 14.131]]}, "notes_on_the_results": {"known_limit": "Where our DFT code holds a lanthanide's 4f shell in the core, it uses pslibrary's PAW files with an added f projector. That projector was set by agreement with VASP, so a repeat in VASP isn't wholly independent. "}, "run_times": ["melt and quench of 2 cells with the learned potential PET-MAD, 64 runs (174 atoms): 3,325 to 5,804 s each on 4 vCPUs (AMD EPYC, Intel Xeon).", "r²SCAN relaxation in our DFT code, 128 runs (174 atoms): 193 to 1,130 s each on 16 vCPUs (AMD EPYC, Intel Xeon).", "HSE06 single point in our DFT code, 4 runs (174 atoms): 570 to 1,102 s each on 16 vCPUs (AMD EPYC, Intel Xeon)."]}